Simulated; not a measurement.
{"material": "amorphous Hf₉₀Y₁₀ oxide", "family": "amorphous high-κ oxides", "design": {"base": "Hf", "second": "Y", "second_percent": 10, "third": null, "third_percent": 0, "fourth": null, "fourth_percent": 0, "nitrogen": 0}, "nominal_atomic_percent": {"Hf": 30.51, "O": 66.1, "Y": 3.39}, "method": "One cell of this glass, which learned potentials quenched from the melt and DFT then relaxed. One cell's values scatter about the glass's. Springs kept the hot anions from pairing. So fast a quench leaves more disorder than a real glass has, and the composition may really crystallise or unmix. VASP then calculated the cells in r²SCAN+rVV10 at one k-point, without spin. A cell counts as relaxed if no force is over 0.15 eV/Å. A learned potential proposes how the ions follow a strain or a field, and directions in which it slides are pinned. That can leave one cell's modulus a fifth too high. The moduli are Voigt's averages, an upper bound. Neighbours are counted within 1.32 times the cation's usual distance to its three nearest anions, and their means are over the cations. The mean bond length averages each kind of bond's median. The formation energy is from the elements' crystals and molecules, whose runs had their own cutoff and k-meshes, with no correction. The electrons' responses are plain r²SCAN's. The spectrum is of independent electrons on a finer mesh, with the empty bands raised by HSE06's shift. Tauc's line is fitted where α is 30,000 to 200,000 per cm, and no gap is given where it ends well below the cells' lowest transitions. The index is at 633 nm, from ε∞ in a finite field, with that spectrum's dispersion.", "check_against_measurements": {"summary": "Against measurements on dense films and bulk glasses of oxides and oxynitrides, this method's mean error, and its root-mean-square error in a change, were: density 1% low and 5% (45 cases); Young's modulus 18% low and 21% (29 cases); index 1% high and 3% (34 cases); dielectric constant κ 3% low and 37% (76 cases); Tauc gap 13% low and 23% (31 cases, and 1 with no value). Over amorphous materials of all sorts, they were 1% high and 2% for 50 bond lengths, and 1% high and 13% for 53 coordination numbers. No formation energy or thermal conductivity was compared.", "properties": {"density": {"bar": "met", "least_change_taken_as_resolved": "12%"}, "Young's modulus": {"bar": "missed, with an error in a change of 21% (23% among films), against a bar of 11% and 64% for predicting no change", "least_change_taken_as_resolved": "26%"}, "refractive index": {"bar": "missed, with an error in a change of 4.1% among films, against a bar of 3.5% and 19% for predicting no change", "least_change_taken_as_resolved": "7%"}, "dielectric constant κ": {"bar": "missed, with an error in a change of 37% (45% among films), against a bar of 15% and 90% for predicting no change", "least_change_taken_as_resolved": "57%"}, "Tauc gap": {"bar": "missed, with an error in a change of 23%, against a bar of 9% and 39% for predicting no change", "least_change_taken_as_resolved": "26%"}, "mean bond length": {"bar": "missed, with an error in a change of 2.7% among films, against a bar of 2% and 22% for predicting no change", "least_change_taken_as_resolved": "4%"}, "mean coordination number": {"bar": "missed, with an error in a change of 13% (15% among films), against a bar of 10% and 69% for predicting no change", "least_change_taken_as_resolved": "17%"}}}, "atoms_in_the_cell": {"Hf": 30, "O": 66, "Y": 4}, "density_g_per_cm3": 8.668, "youngs_modulus_gpa": 124.51, "mean_coordination": 6.265, "mean_bond_length_angstrom": 2.118, "formation_energy_ev_per_atom": -3.738, "static_dielectric_constant": 16.843, "refractive_index": 2.042, "tauc_gap_ev": 5.681, "bulk_modulus_gpa": 113.046, "shear_modulus_gpa": 47.291, "electronic_dielectric_constant": 4.053, "hse06_gap_between_levels_at_gamma_ev": 5.682, "failures": [], "structure_from_the_learned_potential": {"cubic_cell_side_angstrom": 10.921, "positions_angstrom": {"Hf": [[0.547, 1.037, 9.858], [8.795, 7.652, 2.421], [5.25, 10.591, 3.381], [3.53, 1.84, 9.073], [9.526, 4.74, 3.679], [2.772, 5.693, 6.939], [10.557, 10.417, 2.796], [1.448, 6.931, 2.224], [2.308, 10.435, 1.283], [10.515, 0.232, 6.403], [4.696, 9.984, 10.166], [9.839, 6.003, 7.248], [6.629, 4.755, 2.586], [9.038, 2.618, 0.485], [7.847, 5.992, 10.082], [4.254, 7.42, 4.675], [3.468, 4.623, 3.216], [0.291, 7.684, 5.08], [0.805, 2.824, 2.462], [6.067, 3.889, 7.219], [3.358, 1.959, 5.595], [2.528, 7.412, 10.042], [7.554, 0.219, 8.734], [8.971, 3.174, 8.226], [5.467, 7.832, 7.724], [5.606, 2.029, 0.857], [4.513, 4.843, 9.73], [7.783, 10.37, 1.039], [0.398, 3.271, 6.01], [5.056, 7.443, 1.429]], "O": [[3.87, 0.402, 4.507], [9.69, 2.108, 6.595], [9.155, 0.905, 2.023], [0.452, 10.826, 8.19], [10.513, 5.107, 5.346], [3.394, 8.789, 0.553], [6.916, 7.235, 8.85], [1.254, 8.41, 8.956], [4.188, 0.431, 1.565], [7.16, 2.214, 7.907], [9.821, 8.757, 3.885], [7.317, 9.01, 2.81], [4.498, 8.718, 3.118], [6.58, 6.103, 0.99], [0.946, 7.169, 0.322], [8.926, 7.052, 0.545], [6.689, 10.916, 4.774], [5.984, 8.077, 5.759], [2.113, 7.316, 4.174], [10.562, 6.549, 3.096], [9.847, 3.897, 1.91], [5.253, 0.994, 9.951], [6.022, 9.244, 0.566], [2.796, 0.115, 10.126], [1.246, 0.779, 2.587], [5.143, 2.975, 5.724], [2.675, 5.663, 8.989], [4.98, 3.53, 2.484], [10.541, 2.88, 4.087], [0.952, 6.633, 6.778], [4.534, 6.726, 10.473], [9.363, 7.542, 6.079], [2.554, 2.924, 3.846], [8.009, 6.095, 3.404], [6.043, 9.854, 8.489], [2.278, 3.804, 6.463], [9.517, 9.347, 1.402], [4.933, 5.79, 7.502], [3.671, 5.475, 5.039], [8.624, 10.476, 7.141], [6.563, 0.834, 2.314], [9.528, 6.731, 9.022], [0.753, 9.466, 5.828], [8.065, 4.755, 7.192], [8.46, 9.919, 10.053], [7.445, 1.208, 10.866], [1.703, 2.442, 9.179], [9.623, 0.151, 4.543], [9.523, 1.613, 9.47], [3.335, 6.322, 1.806], [3.459, 0.785, 7.36], [7.19, 3.361, 1.203], [0.567, 10.422, 0.248], [3.471, 7.775, 6.517], [0.201, 2.262, 0.584], [3.874, 8.675, 8.838], [6.413, 4.578, 9.394], [5.28, 6.184, 3.262], [7.767, 3.688, 3.963], [1.564, 4.731, 2.4], [1.234, 1.401, 5.875], [4.148, 3.212, 10.839], [4.361, 3.431, 8.205], [10.68, 4.174, 7.761], [8.905, 4.137, 10.052], [1.252, 9.066, 2.414]], "Y": [[8.025, 1.53, 3.969], [10.27, 8.494, 10.228], [7.955, 9.201, 5.294], [2.276, 9.657, 7.49]]}}, "structure_relaxed_by_dft": {"cubic_cell_side_angstrom": 10.904, "positions_angstrom": {"Hf": [[0.564, 1.02, 9.848], [8.777, 7.634, 2.412], [5.263, 10.569, 3.364], [3.515, 1.859, 9.065], [9.511, 4.732, 3.677], [2.768, 5.687, 6.924], [10.544, 10.39, 2.778], [1.448, 6.893, 2.216], [2.304, 10.41, 1.311], [10.493, 0.222, 6.394], [4.67, 9.985, 10.159], [9.839, 5.996, 7.232], [6.616, 4.748, 2.579], [9.032, 2.604, 0.483], [7.848, 5.972, 10.059], [4.257, 7.409, 4.669], [3.466, 4.623, 3.217], [0.289, 7.674, 5.048], [0.806, 2.818, 2.46], [6.071, 3.885, 7.219], [3.355, 1.943, 5.597], [2.517, 7.405, 10.025], [7.523, 0.233, 8.723], [8.98, 3.161, 8.216], [5.445, 7.833, 7.729], [5.599, 2.034, 0.847], [4.502, 4.853, 9.705], [7.768, 10.354, 1.038], [0.406, 3.257, 6.003], [5.052, 7.438, 1.418]], "O": [[3.873, 0.397, 4.488], [9.675, 2.099, 6.582], [9.148, 0.898, 2.002], [0.43, 10.783, 8.189], [10.503, 5.086, 5.341], [3.385, 8.776, 0.559], [6.903, 7.22, 8.836], [1.242, 8.396, 8.932], [4.2, 0.42, 1.54], [7.149, 2.216, 7.907], [9.789, 8.738, 3.872], [7.284, 9.002, 2.794], [4.483, 8.704, 3.108], [6.577, 6.095, 0.982], [0.937, 7.186, 0.331], [8.922, 7.025, 0.539], [6.687, 0.003, 4.762], [5.977, 8.059, 5.759], [2.125, 7.277, 4.161], [10.536, 6.538, 3.088], [9.833, 3.87, 1.915], [5.25, 0.998, 9.916], [6.007, 9.236, 0.556], [2.764, 0.153, 10.143], [1.251, 0.778, 2.595], [5.134, 2.968, 5.72], [2.668, 5.665, 8.971], [4.963, 3.521, 2.456], [10.523, 2.867, 4.083], [0.952, 6.631, 6.749], [4.534, 6.734, 10.448], [9.35, 7.52, 6.05], [2.547, 2.922, 3.848], [7.986, 6.088, 3.4], [6.019, 9.833, 8.486], [2.284, 3.799, 6.439], [9.491, 9.316, 1.397], [4.918, 5.786, 7.521], [3.7, 5.464, 5.046], [8.599, 10.463, 7.13], [6.563, 0.848, 2.306], [9.511, 6.728, 9.002], [0.747, 9.452, 5.803], [8.065, 4.751, 7.195], [8.437, 9.909, 10.038], [7.427, 1.211, 10.84], [1.675, 2.442, 9.117], [9.619, 0.147, 4.528], [9.508, 1.597, 9.462], [3.327, 6.289, 1.769], [3.463, 0.782, 7.358], [7.193, 3.354, 1.206], [0.552, 10.401, 0.296], [3.465, 7.763, 6.514], [0.223, 2.257, 0.576], [3.844, 8.67, 8.838], [6.403, 4.563, 9.379], [5.257, 6.175, 3.241], [7.747, 3.694, 3.97], [1.546, 4.73, 2.424], [1.241, 1.384, 5.885], [4.129, 3.202, 10.806], [4.347, 3.438, 8.184], [10.672, 4.169, 7.75], [8.895, 4.124, 10.039], [1.248, 9.037, 2.44]], "Y": [[8.032, 1.539, 3.959], [10.246, 8.489, 10.202], [7.94, 9.182, 5.291], [2.266, 9.639, 7.463]]}}, "run_times": ["melt and quench on the learned potential PET-MAD-S 1.6, 3 runs (100 atoms): 3,846 to 5,684 s each on 4 vCPUs (Intel Xeon).", "r²SCAN+rVV10 relaxation in VASP, 6 runs (98 to 103 atoms): 281 to 1,684 s each on 16 vCPUs (AMD EPYC, Intel Xeon).", "r²SCAN response to a field in VASP, 4 runs (98 to 100 atoms): 1,065 to 2,289 s each on 16 vCPUs (AMD EPYC, Intel Xeon).", "r²SCAN+rVV10 force constants in VASP, 4 runs (98 to 100 atoms): 751 to 859 s each on 16 vCPUs (AMD EPYC).", "r²SCAN+rVV10 elastic constants in VASP, 6 runs (98 to 103 atoms): 814 to 1,845 s each on 16 vCPUs (AMD EPYC, Intel Xeon).", "HSE06 levels in VASP, 4 runs (98 to 100 atoms): 239 to 394 s each on 16 vCPUs (AMD EPYC, Intel Xeon).", "r²SCAN optical spectrum in VASP, 4 runs (98 to 100 atoms): 603 to 820 s each on 16 vCPUs (AMD EPYC, Intel Xeon).", "melt and quench on the learned potential PET-MAD-S 1.6 (with VASP's single points, to correct its pressure), 3 runs (98 to 103 atoms): 5,080 to 7,227 s each on 4 vCPUs (AMD EPYC)."]}